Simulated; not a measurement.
{"formula": "ZnSn(SO4)3", "space_group": "R3c", "property": "orbital make-up of the electronic states", "method": {"name": "r²SCAN, with Löwdin's projections of the states", "program": "our DFT code", "known_error": "In our tests on 61 crystals, our DFT code and VASP agreed within 0.05 eV on a centre and 1 point on a share nine times in ten, but another choice of orbitals often changes a share by 10 to 60% of itself, and typically moves a centre by 0.1 eV, or by 0.3 for an early metal's d and 0.7 for a metal's p."}, "notes": ["Our DFT code projects the states on free atoms' orbitals, made orthogonal by Löwdin's method, and our own script averages over energy, so counts and shares are approximate.", "A shell's centre is the mean energy of the middle 80% of its filled states, over all its element's atoms, and its marks are the means around their 10% and 90% points. Its count includes its share of the bonds, so a formally empty shell has one too.", "What a shell has below the lowest energy that is counted, as in the 2s bands of N, O and F, is left out, so its count can be short.", "In our tests against measurement (in arXiv:1505.05245 and arXiv:2007.11150), r²SCAN put the d states of Zn and Cd 1.6 to 3.2 eV too high.", "Energies are from the valence-band top, and states are counted down to −12 eV, or −17 for Zn 3d and Sn 5s. A shell may have gaps between its marks, so its centre is a mean and needn't be a level. Weight in a distant band can pull a mark far out, and the centre too.", "The shares of the highest filled and the lowest empty state are means over any states that are degenerate with them. Those within 0.3 eV can differ, since a flatter band nearby can outweigh that state.", "The rest of the states lies in shells that aren't named, such as most elements' outer s, or in no orbital, as between the atoms. Most metals' empty p shells aren't projected on, so their neighbours' counts and shares take in part of that weight.", "These states are calculated without spin–orbit coupling, which would split Sn 5p.", "The remaining notes are on the crystal's structure and ground state.", "The gap in r²SCAN is typically 20 to 30% too narrow, by our tests."], "values": {"filled_shells": {"Zn 3d": {"electrons_per_atom": 10.0, "centre_eV": -3.29, "lower_mark_eV": -5.1, "upper_mark_eV": -1.5}, "Sn 5s": {"electrons_per_atom": 0.6, "centre_eV": -9.33, "lower_mark_eV": -11.3, "upper_mark_eV": -3.4}, "Sn 5p": {"electrons_per_atom": 1.0, "centre_eV": -7.01, "lower_mark_eV": -10.0, "upper_mark_eV": -2.7}, "S 3p": {"electrons_per_atom": 1.2, "centre_eV": -6.22, "lower_mark_eV": -8.1, "upper_mark_eV": -2.9}, "O 2p": {"electrons_per_atom": 4.9, "centre_eV": -2.98, "lower_mark_eV": -7.6, "upper_mark_eV": -0.4}}, "shares_within_0.3_eV_of_the_valence_band_top_percent": {"O 2p": 94, "Zn 3d": 4, "the rest": 1}, "shares_within_0.3_eV_of_the_conduction_band_bottom_percent": {"Sn 5s": 49, "O 2p": 15, "S 3p": 7, "Sn 5p": 1, "the rest": 29}, "shares_of_the_highest_filled_state_percent": {"O 2p": 99, "the rest": 1}, "shares_of_the_lowest_empty_state_percent": {"Sn 5s": 50, "O 2p": 13, "S 3p": 7, "the rest": 30}}, "structure": {"cell": {"a": 8.651, "c": 21.581}, "sites": [["Zn", "6a", 0, 0, -0.0067], ["Sn", "6a", 0, 0, 0.21], ["S", "18b", -0.0027, 0.2907, 0.1023], ["O", "18b", 0.0138, 0.1872, 0.7705], ["O", "18b", -0.0103, 0.1891, 0.0482], ["O", "18b", 0.1477, 0.4526, 0.8277], ["O", "18b", 0.161, 0.4606, 0.1048]], "relaxed_in": "r²SCAN", "starting_structure": "a calculated one from the Materials Project"}, "ground_state": {"method": "r²SCAN", "program": "our DFT code", "energy_above_hull_meV_per_atom": 0, "magnetic_order": "none"}, "run_times": {"this_property": ["Our DFT code, r²SCAN single point with density of states (34 atoms, 4×4×4 k-mesh, 8×8×8 k-mesh for the density of states): 69 s on 16 vCPUs (AMD EPYC)."]}}